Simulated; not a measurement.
{"material": "amorphous Y₀.₈Al₀.₂O₁.₅ on Si", "family": "amorphous insulators on silicon, germanium and other cubic channels", "design": {"channel": "Si", "host": "Y", "guest": "Al", "share": 0.2, "nitrogen": 0}, "what": "one periodic stack of amorphous Y₀.₈Al₀.₂O₁.₅ and Si(001), with two interfaces", "formula": "Al9Y37O85Si88", "method": "A stack is periodic, with two abrupt interfaces on Si(001), and has no native oxide, interlayer, hydrogen or fixed charge. The insulator has just enough extra anions to take the electrons of the faces' cut bonds. The insulator was melted and quenched between the faces by the learned potential PET-MAD, with every mass set to 25 u, under restraints that keep the channel whole, its back bonds free of anions, the anions apart and the film unpolarised. Then r²SCAN relaxed it for up to about eight steps at one k-point, with the channel's inner planes held, and lined up the two sides by the potentials at their atoms. The insulator's edges are medians over 6 cells of the glass alone, which PET-MAD quenched and r²SCAN relaxed. They are from PBE0 with 1/ε∞ of exact exchange, in one snapshot of PET-MAD's zero-point and 300 K vibrations. The channel's edges are HSE06's at r²SCAN's lattice, with the valence edge raised as spin–orbit coupling raises r²SCAN's. The code is our DFT code, but for the channel's lattice and spin–orbit shift and the glass's ε∞, which are VASP's.", "check_against_measurements": {"summary": "This method failed its check, against internal photoemission from one group on 12 channels and photoemission from seven groups on silicon. Between channels, a change in the insulator's conduction edge over the channel's valence edge was 0.68 eV off (root mean square), where 0.5 was allowed and predicting no change gives 0.70. A change of insulator was 0.69 eV off for electrons, against 0.64, and 0.87 for holes, against 0.92. Without silica, both were about twice as far off as predicting no change. Against internal photoemission, the conduction edges of insulators other than silica lay 0.5 eV too low on silicon, on average, and 0.5 eV too high on germanium. Barriers for holes were 0.7 eV too high on average, and Al₂O₃'s and HfO₂'s on silicon 0.9 to 2.3 eV too high. Nine of the alloy channels weren't compared, SiGe among them. The channel's gap, which the barrier for electrons subtracts, is unchecked, as are the density, the permittivity and the bonds.", "properties": {}}, "caveats": ["The potential feels no long-range field, and it sets where the ions near the interface end up, and so the interface's dipole. Melting eight pairs again in r²SCAN moved their mean barriers by up to 0.7 eV, and the standard errors leave that out.", "A stack has a gap if r²SCAN gives it over 0.3 eV at its one k-point. The others are averaged in, and the mean is unsound if they are the majority.", "By our own rule, a cell is partly crystallised if its cations' strongest Bragg peak is over half a perfect crystal's. Glassy ones have 0.15 to 0.4 of it, and some lie between.", "The hybrid's gaps of these glasses can miss those of real films by about 2 eV either way. Silica's is 9.9 eV against a measured 8.9 (Afanas'ev and Stesmans, 2000)."], "against_photoemission": "This very pair wasn't compared. In the check's Y₂O₃ on Si, the insulator's conduction edge over the channel's valence edge is 0.13 eV below the median of 2 series of measurements (whose values span 0.4 eV), and the barrier for holes is 0.14 eV below the median of 2 series of measurements (whose values span 0.8 eV). This design may miss by another amount.", "this_stack": {"electron_barrier_ev": 1.869, "hole_barrier_ev": 3.108, "r2scan_gap_at_one_k_point_ev": 1.235}, "mean_of_all_stacks": {"electron_barrier_ev": 2.044, "hole_barrier_ev": 2.935, "percent_with_a_gap": 80.0}, "partly_crystallised": false, "strongest_bragg_peak_of_the_cations": 0.167, "mean_atom_of_the_channel_faces": {"bonds_to_insulator_anions": 2.0, "bonds_to_insulator_cations": 0.0, "bonds_along_the_face": 0.0, "share_with_under_four_bonds": 0.0}, "largest_force_left_ev_angstrom": 0.074, "quench_ps": 13.8, "structure_from_learned_potential": {"lattice_angstrom": [[10.88, 0.0, 0.0], [0.0, 10.88, 0.0], [0.0, 0.0, 32.04]], "sites_fractional": [["Si", 0.9746, 0.9953, 0.4186], ["Si", 0.2723, 0.2858, 0.4265], ["Si", 0.0247, 0.5225, 0.4291], ["Si", 0.2301, 0.7335, 0.4249], ["Si", 0.5173, 0.0271, 0.4178], ["Si", 0.7291, 0.2265, 0.4258], ["Si", 0.4819, 0.4906, 0.4229], ["Si", 0.7714, 0.7814, 0.4358], ["Si", 0.1265, 0.3838, 0.3832], ["Si", 0.3709, 0.1379, 0.3815], ["Si", 0.123, 0.8775, 0.3821], ["Si", 0.3695, 0.6257, 0.3814], ["Si", 0.6227, 0.3734, 0.3838], ["Si", 0.8642, 0.1301, 0.3784], ["Si", 0.6291, 0.8719, 0.3849], ["Si", 0.8701, 0.628, 0.3899], ["Si", 0.0021, 0.2536, 0.3404], ["Si", 0.2502, 0.0024, 0.3404], ["Si", 0.9955, 0.7471, 0.3417], ["Si", 0.2489, 0.5014, 0.3384], ["Si", 0.5016, 0.2533, 0.3388], ["Si", 0.7459, 0.996, 0.3386], ["Si", 0.5011, 0.7504, 0.3411], ["Si", 0.7512, 0.5018, 0.343], ["Si", 0.125, 0.125, 0.2971], ["Si", 0.375, 0.375, 0.2971], ["Si", 0.125, 0.625, 0.2971], ["Si", 0.375, 0.875, 0.2971], ["Si", 0.625, 0.125, 0.2971], ["Si", 0.875, 0.375, 0.2971], ["Si", 0.625, 0.625, 0.2971], ["Si", 0.875, 0.875, 0.2971], ["Si", 0.0, 0.0, 0.2547], ["Si", 0.25, 0.25, 0.2547], ["Si", 0.0, 0.5, 0.2547], ["Si", 0.25, 0.75, 0.2547], ["Si", 0.5, 0.0, 0.2547], ["Si", 0.75, 0.25, 0.2547], ["Si", 0.5, 0.5, 0.2547], ["Si", 0.75, 0.75, 0.2547], ["Si", 0.125, 0.375, 0.2122], ["Si", 0.375, 0.125, 0.2122], ["Si", 0.125, 0.875, 0.2122], ["Si", 0.375, 0.625, 0.2122], ["Si", 0.625, 0.375, 0.2122], ["Si", 0.875, 0.125, 0.2122], ["Si", 0.625, 0.875, 0.2122], ["Si", 0.875, 0.625, 0.2122], ["Si", 0.0, 0.25, 0.1698], ["Si", 0.25, 0.0, 0.1698], ["Si", 0.0, 0.75, 0.1698], ["Si", 0.25, 0.5, 0.1698], ["Si", 0.5, 0.25, 0.1698], ["Si", 0.75, 0.0, 0.1698], ["Si", 0.5, 0.75, 0.1698], ["Si", 0.75, 0.5, 0.1698], ["Si", 0.125, 0.125, 0.1273], ["Si", 0.375, 0.375, 0.1273], ["Si", 0.125, 0.625, 0.1273], ["Si", 0.375, 0.875, 0.1273], ["Si", 0.625, 0.125, 0.1273], ["Si", 0.875, 0.375, 0.1273], ["Si", 0.625, 0.625, 0.1273], ["Si", 0.875, 0.875, 0.1273], ["Si", 0.9991, 0.0034, 0.0835], ["Si", 0.25, 0.2479, 0.0841], ["Si", 0.0041, 0.4982, 0.0861], ["Si", 0.2529, 0.7443, 0.0847], ["Si", 0.5041, 0.9989, 0.0827], ["Si", 0.7475, 0.2495, 0.0828], ["Si", 0.5039, 0.4973, 0.0828], ["Si", 0.7481, 0.7502, 0.085], ["Si", 0.1245, 0.3751, 0.0422], ["Si", 0.3771, 0.1263, 0.0405], ["Si", 0.1257, 0.8701, 0.0439], ["Si", 0.3721, 0.6154, 0.04], ["Si", 0.629, 0.3749, 0.0371], ["Si", 0.874, 0.1291, 0.0387], ["Si", 0.6323, 0.873, 0.0384], ["Si", 0.8743, 0.6195, 0.0462], ["Si", 0.9857, 0.274, 0.9979], ["Si", 0.2713, 0.972, 0.003], ["Si", 0.9814, 0.7571, 0.0047], ["Si", 0.2589, 0.4755, 0.9951], ["Si", 0.4759, 0.2728, 0.9963], ["Si", 0.7793, 0.98, 0.9946], ["Si", 0.4885, 0.7532, 0.9999], ["Si", 0.7814, 0.4871, 0.9973], ["Al", 0.494, 0.514, 0.8152], ["O", 0.1213, 0.6372, 0.4411], ["Y", 0.4895, 0.7933, 0.7838], ["O", 0.5044, 0.7158, 0.9502], ["Al", 0.9995, 0.7223, 0.5949], ["O", 0.975, 0.6852, 0.8747], ["O", 0.7274, 0.8831, 0.7568], ["O", 0.8881, 0.2933, 0.546], ["O", 0.3511, 0.9931, 0.6233], ["O", 0.4985, 0.4518, 0.5363], ["O", 0.9913, 0.7227, 0.5389], ["Y", 0.7496, 0.3052, 0.8479], ["O", 0.4506, 0.3309, 0.6934], ["Y", 0.1706, 0.0061, 0.5875], ["O", 0.6099, 0.7686, 0.5728], ["O", 0.2794, 0.7967, 0.4682], ["O", 0.5087, 0.2072, 0.5121], ["Y", 0.214, 0.0156, 0.7614], ["Y", 0.5983, 0.621, 0.5201], ["O", 0.8967, 0.3922, 0.9799], ["O", 0.0104, 0.6967, 0.9594], ["Y", 0.3674, 0.1974, 0.6433], ["O", 0.8467, 0.7437, 0.6083], ["O", 0.1884, 0.8812, 0.7055], ["Y", 0.3041, 0.5385, 0.8851], ["O", 0.2481, 0.5113, 0.7132], ["Al", 0.0542, 0.8407, 0.6762], ["O", 0.5426, 0.5728, 0.7632], ["O", 0.0869, 0.1919, 0.7686], ["O", 0.4026, 0.7302, 0.7181], ["O", 0.5171, 0.2263, 0.9508], ["O", 0.1165, 0.4723, 0.8643], ["O", 0.342, 0.2165, 0.7822], ["O", 0.06, 0.6716, 0.7894], ["O", 0.806, 0.6097, 0.7765], ["O", 0.6787, 0.2696, 0.5978], ["O", 0.8732, 0.3531, 0.7978], ["O", 0.0243, 0.0612, 0.4607], ["O", 0.3797, 0.3881, 0.4427], ["Al", 0.1562, 0.2895, 0.5932], ["O", 0.6803, 0.0281, 0.536], ["O", 0.0899, 0.8349, 0.6217], ["O", 0.0299, 0.5655, 0.604], ["O", 0.5118, 0.6542, 0.8428], ["Y", 0.9038, 0.7807, 0.7528], ["O", 0.2946, 0.2092, 0.5782], ["O", 0.5692, 0.9652, 0.8183], ["O", 0.2881, 0.8117, 0.793], ["O", 0.5748, 0.2021, 0.868], ["Y", 0.145, 0.1195, 0.9088], ["O", 0.7198, 0.802, 0.8914], ["O", 0.5788, 0.8553, 0.6596], ["O", 0.4509, 0.9469, 0.537], ["Y", 0.0888, 0.5102, 0.6661], ["O", 0.4559, 0.987, 0.4631], ["O", 0.054, 0.2147, 0.9587], ["O", 0.6261, 0.4178, 0.8115], ["O", 0.0281, 0.9195, 0.7847], ["Y", 0.9034, 0.8295, 0.9151], ["O", 0.8212, 0.4739, 0.878], ["O", 0.2083, 0.35, 0.6422], ["Y", 0.734, 0.9998, 0.6853], ["O", 0.7853, 0.0785, 0.8314], ["Y", 0.7944, 0.8678, 0.5533], ["Y", 0.9968, 0.5236, 0.9199], ["Al", 0.3438, 0.9171, 0.4981], ["Al", 0.5471, 0.0538, 0.5079], ["O", 0.0465, 0.2258, 0.8636], ["O", 0.5915, 0.5274, 0.6539], ["O", 0.7556, 0.5175, 0.5364], ["Y", 0.2011, 0.3075, 0.8288], ["Y", 0.6498, 0.324, 0.6615], ["O", 0.746, 0.5661, 0.9569], ["Y", 0.3587, 0.8454, 0.9235], ["Y", 0.1265, 0.8078, 0.8386], ["O", 0.9653, 0.9795, 0.549], ["O", 0.6914, 0.129, 0.7498], ["O", 0.6271, 0.1165, 0.4375], ["Y", 0.955, 0.5004, 0.5421], ["O", 0.2844, 0.1288, 0.7008], ["O", 0.4291, 0.9807, 0.7491], ["O", 0.3808, 0.8649, 0.9946], ["Y", 0.8543, 0.1544, 0.5993], ["Y", 0.3925, 0.9112, 0.6862], ["O", 0.0606, 0.1639, 0.6057], ["O", 0.0213, 0.3718, 0.7058], ["Y", 0.4526, 0.5361, 0.703], ["Al", 0.6956, 0.4958, 0.7669], ["Y", 0.5504, 0.9636, 0.5978], ["O", 0.7541, 0.0122, 0.9463], ["O", 0.7512, 0.986, 0.6142], ["Y", 0.6519, 0.994, 0.8861], ["O", 0.9928, 0.452, 0.4725], ["O", 0.8868, 0.87, 0.9883], ["Y", 0.3517, 0.3237, 0.5223], ["O", 0.3226, 0.2419, 0.8827], ["O", 0.7306, 0.7639, 0.484], ["Y", 0.2079, 0.6955, 0.7426], ["O", 0.4562, 0.9793, 0.8931], ["O", 0.2018, 0.5121, 0.9498], ["O", 0.0213, 0.9587, 0.8822], ["O", 0.129, 0.3673, 0.5458], ["Y", 0.6702, 0.6973, 0.632], ["O", 0.2146, 0.0388, 0.8347], ["O", 0.2319, 0.988, 0.954], ["O", 0.3415, 0.4651, 0.8204], ["Y", 0.0038, 0.2482, 0.4928], ["Y", 0.0492, 0.8792, 0.4992], ["Y", 0.2055, 0.3024, 0.722], ["Y", 0.9436, 0.5384, 0.8228], ["Y", 0.8754, 0.2718, 0.7346], ["O", 0.2102, 0.9661, 0.5224], ["Y", 0.6757, 0.3263, 0.5332], ["O", 0.7941, 0.2668, 0.4686], ["O", 0.9153, 0.9029, 0.6939], ["O", 0.2558, 0.7295, 0.8848], ["Y", 0.6407, 0.6135, 0.8998], ["Y", 0.4906, 0.1719, 0.7364], ["O", 0.5458, 0.1141, 0.6684], ["Al", 0.4761, 0.2885, 0.9019], ["O", 0.2142, 0.2467, 0.4709], ["O", 0.4947, 0.4495, 0.8966], ["O", 0.5489, 0.574, 0.4565], ["O", 0.0406, 0.6887, 0.6978], ["Al", 0.6982, 0.0124, 0.7885], ["O", 0.3673, 0.3741, 0.9862], ["O", 0.7188, 0.3992, 0.7236], ["O", 0.8122, 0.1904, 0.6707], ["Y", 0.4096, 0.0891, 0.838], ["O", 0.8915, 0.8802, 0.4407], ["Y", 0.9876, 0.0804, 0.824]]}, "structure_after_r2scan": {"lattice_angstrom": [[10.88, 0.0, 0.0], [0.0, 10.88, 0.0], [0.0, 0.0, 32.04]], "sites_fractional": [["Si", 0.9755, 0.9938, 0.4188], ["Si", 0.2733, 0.2859, 0.4262], ["Si", 0.026, 0.5226, 0.4287], ["Si", 0.2292, 0.7335, 0.4245], ["Si", 0.5187, 0.0279, 0.4175], ["Si", 0.7309, 0.2252, 0.4255], ["Si", 0.4823, 0.4897, 0.4226], ["Si", 0.7729, 0.7805, 0.4353], ["Si", 0.1272, 0.3838, 0.3831], ["Si", 0.3717, 0.1382, 0.3816], ["Si", 0.1235, 0.8779, 0.3821], ["Si", 0.3699, 0.626, 0.3816], ["Si", 0.6241, 0.3732, 0.3841], ["Si", 0.866, 0.1292, 0.3784], ["Si", 0.6294, 0.8717, 0.3852], ["Si", 0.8706, 0.6275, 0.39], ["Si", 0.0028, 0.2535, 0.3402], ["Si", 0.251, 0.0026, 0.3402], ["Si", 0.9957, 0.747, 0.3415], ["Si", 0.2496, 0.5018, 0.3382], ["Si", 0.5025, 0.2537, 0.3388], ["Si", 0.7461, 0.996, 0.3385], ["Si", 0.5013, 0.7504, 0.3409], ["Si", 0.7515, 0.5017, 0.3427], ["Si", 0.125, 0.125, 0.2971], ["Si", 0.375, 0.375, 0.2971], ["Si", 0.125, 0.625, 0.2971], ["Si", 0.375, 0.875, 0.2971], ["Si", 0.625, 0.125, 0.2971], ["Si", 0.875, 0.375, 0.2971], ["Si", 0.625, 0.625, 0.2971], ["Si", 0.875, 0.875, 0.2971], ["Si", 0.0, 0.0, 0.2547], ["Si", 0.25, 0.25, 0.2547], ["Si", 0.0, 0.5, 0.2547], ["Si", 0.25, 0.75, 0.2547], ["Si", 0.5, 0.0, 0.2547], ["Si", 0.75, 0.25, 0.2547], ["Si", 0.5, 0.5, 0.2547], ["Si", 0.75, 0.75, 0.2547], ["Si", 0.125, 0.375, 0.2122], ["Si", 0.375, 0.125, 0.2122], ["Si", 0.125, 0.875, 0.2122], ["Si", 0.375, 0.625, 0.2122], ["Si", 0.625, 0.375, 0.2122], ["Si", 0.875, 0.125, 0.2122], ["Si", 0.625, 0.875, 0.2122], ["Si", 0.875, 0.625, 0.2122], ["Si", 0.0, 0.25, 0.1698], ["Si", 0.25, 0.0, 0.1698], ["Si", 0.0, 0.75, 0.1698], ["Si", 0.25, 0.5, 0.1698], ["Si", 0.5, 0.25, 0.1698], ["Si", 0.75, 0.0, 0.1698], ["Si", 0.5, 0.75, 0.1698], ["Si", 0.75, 0.5, 0.1698], ["Si", 0.125, 0.125, 0.1273], ["Si", 0.375, 0.375, 0.1273], ["Si", 0.125, 0.625, 0.1273], ["Si", 0.375, 0.875, 0.1273], ["Si", 0.625, 0.125, 0.1273], ["Si", 0.875, 0.375, 0.1273], ["Si", 0.625, 0.625, 0.1273], ["Si", 0.875, 0.875, 0.1273], ["Si", 0.9989, 0.003, 0.0838], ["Si", 0.25, 0.2482, 0.0844], ["Si", 0.004, 0.4981, 0.0864], ["Si", 0.253, 0.7446, 0.085], ["Si", 0.504, 0.9982, 0.083], ["Si", 0.7482, 0.2488, 0.0831], ["Si", 0.5037, 0.4969, 0.0832], ["Si", 0.7482, 0.7503, 0.0852], ["Si", 0.1244, 0.3754, 0.0424], ["Si", 0.3767, 0.1256, 0.041], ["Si", 0.1248, 0.8694, 0.0442], ["Si", 0.3716, 0.615, 0.0406], ["Si", 0.629, 0.3744, 0.0379], ["Si", 0.8741, 0.1281, 0.0388], ["Si", 0.6322, 0.8727, 0.0386], ["Si", 0.8735, 0.6189, 0.0466], ["Si", 0.9854, 0.2746, 0.9985], ["Si", 0.271, 0.9713, 0.0039], ["Si", 0.981, 0.7556, 0.0053], ["Si", 0.2601, 0.4753, 0.9959], ["Si", 0.476, 0.272, 0.9976], ["Si", 0.7794, 0.9782, 0.9953], ["Si", 0.4874, 0.7531, 0.0009], ["Si", 0.7802, 0.4868, 0.9982], ["Al", 0.4974, 0.5122, 0.815], ["O", 0.1219, 0.637, 0.4416], ["Y", 0.4935, 0.7928, 0.7824], ["O", 0.5034, 0.7157, 0.951], ["Al", 0.0014, 0.7189, 0.5952], ["O", 0.9776, 0.683, 0.8747], ["O", 0.7263, 0.8734, 0.7595], ["O", 0.891, 0.2908, 0.546], ["O", 0.3538, 0.9898, 0.6226], ["O", 0.5016, 0.4495, 0.5366], ["O", 0.9935, 0.721, 0.5394], ["Y", 0.7535, 0.3028, 0.8491], ["O", 0.4507, 0.3256, 0.6937], ["Y", 0.171, 0.0027, 0.5872], ["O", 0.6128, 0.7648, 0.5725], ["O", 0.2779, 0.797, 0.468], ["O", 0.5114, 0.2046, 0.5129], ["Y", 0.2191, 0.0113, 0.7619], ["Y", 0.6017, 0.6179, 0.5197], ["O", 0.8953, 0.3924, 0.9812], ["O", 0.01, 0.6949, 0.9599], ["Y", 0.3702, 0.1922, 0.6427], ["O", 0.8487, 0.7408, 0.6085], ["O", 0.1893, 0.8769, 0.7059], ["Y", 0.3073, 0.5367, 0.8848], ["O", 0.2498, 0.5065, 0.7135], ["Al", 0.055, 0.8361, 0.6767], ["O", 0.5464, 0.5682, 0.7631], ["O", 0.0934, 0.1897, 0.7691], ["O", 0.4034, 0.7233, 0.7173], ["O", 0.5174, 0.2253, 0.9521], ["O", 0.1204, 0.4697, 0.864], ["O", 0.3478, 0.206, 0.7828], ["O", 0.0626, 0.6692, 0.79], ["O", 0.8101, 0.6032, 0.776], ["O", 0.6823, 0.2647, 0.5975], ["O", 0.8756, 0.3469, 0.7982], ["O", 0.0249, 0.0592, 0.4613], ["O", 0.3806, 0.3874, 0.443], ["Al", 0.159, 0.2873, 0.593], ["O", 0.6819, 0.0234, 0.536], ["O", 0.0921, 0.8307, 0.6224], ["O", 0.0316, 0.5624, 0.6045], ["O", 0.5122, 0.6516, 0.843], ["Y", 0.9055, 0.7771, 0.7535], ["O", 0.297, 0.2078, 0.578], ["O", 0.5673, 0.9674, 0.8178], ["O", 0.2914, 0.8108, 0.7925], ["O", 0.578, 0.2008, 0.8695], ["Y", 0.1445, 0.119, 0.9095], ["O", 0.7214, 0.8001, 0.8915], ["O", 0.5807, 0.8517, 0.6588], ["O", 0.4532, 0.944, 0.5364], ["Y", 0.0911, 0.5063, 0.6663], ["O", 0.457, 0.9867, 0.4628], ["O", 0.0521, 0.2186, 0.9582], ["O", 0.6304, 0.4167, 0.8127], ["O", 0.031, 0.9172, 0.7849], ["Y", 0.905, 0.8271, 0.9152], ["O", 0.8288, 0.4691, 0.8788], ["O", 0.2098, 0.3458, 0.6425], ["Y", 0.7354, 0.9963, 0.684], ["O", 0.7872, 0.0731, 0.8315], ["Y", 0.7972, 0.8626, 0.5525], ["Y", 0.0018, 0.5223, 0.92], ["Al", 0.3456, 0.9161, 0.4975], ["Al", 0.5495, 0.0514, 0.5076], ["O", 0.0498, 0.2238, 0.8632], ["O", 0.5959, 0.5229, 0.6546], ["O", 0.7588, 0.515, 0.5371], ["Y", 0.2043, 0.3043, 0.8284], ["Y", 0.6524, 0.3176, 0.6609], ["O", 0.7423, 0.5644, 0.9577], ["Y", 0.3574, 0.8438, 0.9243], ["Y", 0.1296, 0.806, 0.8388], ["O", 0.9681, 0.9761, 0.5495], ["O", 0.6948, 0.1204, 0.749], ["O", 0.6288, 0.1155, 0.4379], ["Y", 0.9589, 0.4982, 0.5417], ["O", 0.2886, 0.1234, 0.7004], ["O", 0.4341, 0.9727, 0.7464], ["O", 0.38, 0.8645, 0.9952], ["Y", 0.8578, 0.1493, 0.5978], ["Y", 0.392, 0.9034, 0.6847], ["O", 0.0635, 0.1618, 0.6057], ["O", 0.0231, 0.3675, 0.706], ["Y", 0.4557, 0.5299, 0.7031], ["Al", 0.6985, 0.4903, 0.7673], ["Y", 0.554, 0.96, 0.5966], ["O", 0.754, 0.0102, 0.9468], ["O", 0.7537, 0.9817, 0.6138], ["Y", 0.6536, 0.992, 0.8865], ["O", 0.9945, 0.4515, 0.4723], ["O", 0.8871, 0.8685, 0.9888], ["Y", 0.3546, 0.3225, 0.5218], ["O", 0.3252, 0.2405, 0.8833], ["O", 0.7335, 0.761, 0.4838], ["Y", 0.2101, 0.6914, 0.7429], ["O", 0.4591, 0.9751, 0.8942], ["O", 0.2049, 0.5108, 0.9501], ["O", 0.0223, 0.9576, 0.8824], ["O", 0.1308, 0.3659, 0.5459], ["Y", 0.6725, 0.6927, 0.6314], ["O", 0.2167, 0.0343, 0.8354], ["O", 0.2313, 0.9878, 0.9548], ["O", 0.3456, 0.4608, 0.8201], ["Y", 0.0057, 0.247, 0.492], ["Y", 0.0523, 0.8757, 0.4988], ["Y", 0.2084, 0.2976, 0.7206], ["Y", 0.9461, 0.5346, 0.8233], ["Y", 0.8772, 0.2667, 0.7345], ["O", 0.2126, 0.9615, 0.523], ["Y", 0.679, 0.324, 0.533], ["O", 0.7957, 0.2653, 0.4686], ["O", 0.9154, 0.8977, 0.6946], ["O", 0.2571, 0.7272, 0.885], ["Y", 0.6386, 0.6139, 0.9012], ["Y", 0.4936, 0.1649, 0.736], ["O", 0.5503, 0.1132, 0.6674], ["Al", 0.4783, 0.2873, 0.9031], ["O", 0.2158, 0.2456, 0.4708], ["O", 0.4951, 0.4483, 0.8981], ["O", 0.5486, 0.5713, 0.457], ["O", 0.0421, 0.6843, 0.6984], ["Al", 0.6999, 0.0074, 0.7888], ["O", 0.3677, 0.3731, 0.9874], ["O", 0.7189, 0.3913, 0.7244], ["O", 0.8154, 0.1866, 0.6703], ["Y", 0.4113, 0.088, 0.8401], ["O", 0.8927, 0.8789, 0.441], ["Y", 0.9903, 0.0783, 0.8239]]}, "definitions": "The barrier for holes is the channel's valence edge less the insulator's, and that for electrons is the insulator's conduction edge less the channel's. By our own rule, the glass's valence edge passes over one filled level for every 20 anions, which in oxides usually puts it 0.2 to 0.7 eV under the highest, and with nitrogen can put it further. Its conduction edge passes over up to as many empty levels that are spread over fewer than ten atoms.", "run_times": ["r²SCAN and HSE06 on the channel's crystal in our DFT code (8 atoms): 26 s on 16 vCPUs (Intel Xeon).", "melt, quench and vibrations of the glass with PET-MAD, 6 runs (100 atoms): 1,628 to 1,835 s each on 4 vCPUs (AMD EPYC, Intel Xeon).", "r²SCAN relaxation of the glass in our DFT code, 6 runs (100 atoms): 88 to 340 s each on 16 vCPUs (AMD EPYC, Intel Xeon).", "levels of the glass in our DFT code, once with HSE06 and twice with dielectric-dependent PBE0, 6 runs (100 atoms): 212 to 380 s each on 16 vCPUs (AMD EPYC, Intel Xeon).", "melt and quench of the insulator on the channel with PET-MAD, 10 runs (219 atoms): 498 to 783 s each on 16 vCPUs (Intel Xeon).", "r²SCAN relaxation of the stack in our DFT code, 10 runs (219 atoms): 92 to 165 s each on 16 vCPUs (AMD EPYC, Intel Xeon)."]}